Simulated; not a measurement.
{"material": "monolayer BiOBr on Td-MoTe₂", "family": "contacts to monolayer semiconductors", "design": {"channel": "BiOBr", "contact": "Td-MoTe2", "face": null}, "system": "monolayer BiOBr on Td-MoTe₂", "channel": "BiOBr", "contact": "Td-MoTe₂", "contact_structure": "Td, of 1T′ sheets", "contact_face": "(001)", "method": "One unstrained sheet on a slab of the contact, relaxed in r²SCAN+rVV10 by our DFT code, with 0.1 eV of Gaussian smearing, from a structure that the learned potential PET-MAD had chosen and relaxed. The Fermi level and the electrostatic potential are from r²SCAN+rVV10 single points in our DFT code. The work of separation is from r²SCAN+rVV10 single points on the whole and its two parts, in our DFT code. The free sheet's HSE06 band edges, from our DFT code, with spin–orbit shifts from HSE06 runs with and without the coupling in our DFT code, are placed by the electrostatic potential at the sheet's innermost atoms. The values are the cells' weighted mean. The check against measurements used spin–orbit shifts from r²SCAN+rVV10 in VASP, and wasn't repeated with the shifts that are used here.", "check_against_measurements": {"summary": "Against published spectra of 18 monolayers on clean conductors (such as those of Bruix et al.), hole barriers were 0.20 eV off (root mean square, and 0.64 at worst), and the change from one channel to another 0.13 eV off, while three monolayer transistors' electron barriers (Xing et al. and Liu et al.) were 0.16 to 0.63 eV under the calculated ones. The change from one contact to another is much less sure: in those spectra it was 0.23 eV off, no better than predicting no change (0.20), and in devices, mostly of thicker flakes that were calculated as one sheet, it was 0.34 eV off against 0.42, a gain that rests on one laboratory's series, with only 5 of 14 large calculated changes measured at half their size or more. One more measured contact gave no result, as its relaxation didn't settle. A later comparison, with one spectrum each of MoSSe, WSSe, PtTe₂, phosphorene, arsenene and PbI₂ (such as that of Sakano et al.), was worse: their hole barriers were 0.38 eV off (0.73 for phosphorene), and a change of channel 0.41 eV, against 0.73 for predicting none. Beyond those, only the dichalcogenides of Mo and W, PtSe₂, InSe and GaSe were compared. The other properties, the metallic compounds and most of the other contacts weren't.", "properties": {"electron barrier": {"bar": "missed, with an error of 0.23 eV in a change of contact in spectra, against 0.20 for predicting no change, though it met the bar in devices and, over all the spectra, for a change of channel", "least_change_taken_as_resolved": "0.45 eV"}, "hole barrier": {"bar": "missed, with an error of 0.23 eV in a change of contact in spectra, against 0.20 for predicting no change, though it met the bar in devices and, over all the spectra, for a change of channel", "least_change_taken_as_resolved": "0.45 eV"}}, "failed": {"a barrier's change between two contacts, against spectra": "an error in a change of 0.23 eV, against a bar of 0.40 and 0.20 for predicting no change, though it beat that against devices"}}, "limits": "This is an ideal, clean and static contact to an undoped sheet, unlike a metal that is evaporated straight onto one. The free sheet's edges are moved rigidly, which leaves out the contact's screening of the gap and the mixing of their states. Barriers read from transistors can be far lower. Only pure Fe, Co and Ni have spin, and no charge density wave is looked for, though a contact's free top layer can relax into one. The sheet can shift one thin slab's work function by up to about 0.3 eV.", "caution": "Some of these results are doubtful; see the notes after them.", "definitions": "The electron barrier is the sheet's conduction edge less the Fermi level, and the hole barrier the Fermi level less its valence edge. The spacing is between the two facing planes of atoms. The work of separation parts the two without letting either relax.", "free_sheet": {"structure": "matlockite type", "lattice_A": [3.898, 3.898], "ionisation_energy_eV": 7.879, "electron_affinity_eV": 4.886}, "values": {"electron_barrier_eV": -0.213, "hole_barrier_eV": 3.207, "work_function_of_slab_underside_eV": 4.598, "vacuum_level_change_on_adding_sheet_eV": 0.105, "rigid_work_of_separation_J_per_m2": 0.214, "spacing_between_outer_planes_A": 3.474}, "cells": [{"contact_thickness": "2 layers", "contact_strains": [0.037, -0.0411], "area_A2": 197.57, "weight": 1, "values": {"electron_barrier_eV": -0.213, "hole_barrier_eV": 3.207, "work_function_of_slab_underside_eV": 4.598, "vacuum_level_change_on_adding_sheet_eV": 0.105, "rigid_work_of_separation_J_per_m2": 0.214, "spacing_between_outer_planes_A": 3.474}, "largest_force_eV_per_A": 0.026, "structure_from_learned_potential": {"cell_A": [[3.898, 11.695, 0.0], [-15.594, 3.898, 0.0], [0.0, 0.0, 34.543]], "symbols": ["Bi", "Br", "Bi", "O", "O", "Br", "Bi", "Br", "Bi", "O", "O", "Br", "Bi", "Br", "Bi", "O", "O", "Br", "Bi", "Br", "Bi", "O", "O", "Br", "Bi", "Br", "Bi", "O", "O", "Br", "Bi", "Br", "Bi", "O", "O", "Br", "Bi", "Br", "Bi", "O", "O", "Br", "Bi", "Br", "Bi", "O", "O", "Br", "Bi", "Br", "Bi", "O", "O", "Br", "Bi", "Br", "Bi", "O", "O", "Br", "Bi", "Br", "Bi", "O", "O", "Br", "Bi", "Br", "Bi", "O", "O", "Br", "Bi", "Br", "Bi", "O", "O", "Br", "Te", "Te", "Te", "Te", "Te", "Te", "Te", "Te", "Te", "Te", "Te", "Te", "Te", "Te", "Te", "Te", "Te", "Te", "Mo", "Mo", "Mo", "Mo", "Mo", "Mo", "Mo", "Mo", "Mo", "Mo", "Mo", "Mo", "Mo", "Mo", "Mo", "Mo", "Mo", "Mo", "Te", "Te", "Te", "Te", "Te", "Te", "Te", "Te", "Te", "Te", "Te", "Te", "Te", "Te", "Te", "Te", "Te", "Te", "Te", "Te", "Te", "Te", "Te", "Te", "Te", "Te", "Te", "Te", "Te", "Te", "Te", "Te", "Te", "Te", "Te", "Te", "Mo", "Mo", "Mo", "Mo", "Mo", "Mo", "Mo", "Mo", "Mo", "Mo", "Mo", "Mo", "Mo", "Mo", "Mo", "Mo", "Mo", "Mo", "Te", "Te", "Te", "Te", "Te", "Te", "Te", "Te", "Te", "Te", "Te", "Te", "Te", "Te", "Te", "Te", "Te", "Te"], "positions_A": [[-15.046, 13.472, 25.928], [-13.095, 15.419, 27.518], [-13.116, 15.425, 23.411], [-15.051, 15.425, 24.666], [-13.104, 13.477, 24.647], [-15.111, 13.489, 21.83], [-15.052, 17.368, 25.932], [-13.096, 19.311, 27.528], [-13.111, 19.322, 23.421], [-15.05, 19.316, 24.672], [-13.104, 17.37, 24.65], [-15.074, 17.399, 21.756], [-15.052, 21.262, 25.942], [-13.093, 23.211, 27.543], [-13.113, 23.22, 23.444], [-15.053, 23.217, 24.693], [-13.099, 21.265, 24.677], [-15.033, 21.308, 21.852], [-11.155, 13.471, 25.897], [-9.21, 15.418, 27.5], [-9.21, 15.411, 23.385], [-11.154, 15.42, 24.629], [-9.211, 13.468, 24.624], [-11.171, 13.456, 21.741], [-11.147, 17.368, 25.898], [-9.203, 19.311, 27.506], [-9.212, 19.322, 23.392], [-11.148, 19.319, 24.643], [-9.207, 17.364, 24.623], [-11.168, 17.383, 21.748], [-11.149, 21.267, 25.921], [-9.198, 23.219, 27.516], [-9.212, 23.214, 23.406], [-11.149, 23.217, 24.67], [-9.206, 21.266, 24.636], [-11.166, 21.28, 21.749], [-7.263, 13.466, 25.902], [-5.322, 15.412, 27.518], [-5.306, 15.408, 23.404], [-7.264, 15.411, 24.629], [-5.314, 13.464, 24.658], [-7.248, 13.438, 21.735], [-7.263, 17.362, 25.892], [-5.322, 19.308, 27.513], [-5.304, 19.303, 23.406], [-7.261, 19.313, 24.634], [-5.31, 17.358, 24.643], [-7.229, 17.36, 21.76], [-7.255, 21.261, 25.899], [-5.316, 23.211, 27.508], [-5.312, 23.209, 23.397], [-7.258, 23.215, 24.637], [-5.313, 21.26, 24.642], [-7.261, 21.284, 21.749], [-3.362, 9.57, 25.952], [-1.405, 11.525, 27.543], [-1.418, 11.514, 23.437], [-3.365, 11.513, 24.681], [-1.415, 9.577, 24.688], [-3.358, 9.572, 21.766], [-3.366, 13.468, 25.932], [-1.414, 15.412, 27.54], [-1.412, 15.413, 23.438], [-3.365, 15.412, 24.662], [-1.411, 13.472, 24.678], [-3.369, 13.437, 21.824], [-3.365, 17.362, 25.928], [-1.423, 19.308, 27.543], [-1.408, 19.312, 23.44], [-3.365, 19.303, 24.665], [-1.411, 17.359, 24.682], [-3.339, 17.34, 21.754], [-3.369, 21.263, 25.919], [-1.425, 23.215, 27.531], [-1.407, 23.202, 23.428], [-3.368, 23.209, 24.653], [-1.408, 21.259, 24.68], [-3.328, 21.215, 21.836], [1.448, 9.241, 18.386], [-5.077, 12.284, 18.415], [-1.189, 7.102, 18.425], [-7.707, 10.155, 18.379], [-3.786, 4.906, 18.383], [0.11, -0.264, 18.387], [-10.266, 7.946, 18.4], [-6.372, 2.77, 18.401], [-12.885, 5.796, 18.4], [-10.928, 11.654, 17.822], [-1.826, 10.78, 17.855], [2.069, 5.578, 17.841], [-4.443, 8.616, 17.841], [-0.534, 3.42, 17.842], [-8.34, 13.816, 17.818], [-7.034, 6.463, 17.82], [-3.138, 1.254, 17.808], [-9.63, 4.282, 17.85], [3.18, 9.8, 16.416], [-3.32, 12.824, 16.448], [0.563, 7.615, 16.442], [-5.928, 10.666, 16.434], [-2.018, 5.471, 16.444], [-13.722, 4.166, 16.425], [-8.526, 8.501, 16.423], [-4.636, 3.292, 16.413], [-11.125, 6.323, 16.437], [0.48, 10.597, 16.256], [-6.015, 13.638, 16.264], [-2.123, 8.442, 16.271], [-8.621, 11.477, 16.228], [-4.718, 6.277, 16.251], [-0.818, 1.085, 16.243], [-11.214, 9.307, 16.257], [-7.32, 4.11, 16.257], [-13.818, 7.138, 16.253], [-12.71, 11.335, 14.882], [-3.605, 10.473, 14.891], [0.289, 5.275, 14.88], [-6.206, 8.316, 14.874], [-2.307, 3.122, 14.874], [-10.106, 13.516, 14.856], [-8.81, 6.141, 14.879], [-1.015, 12.631, 14.876], [-11.4, 3.975, 14.88], [2.225, 11.151, 14.279], [-8.156, 2.474, 14.298], [-0.368, 8.971, 14.297], [-6.851, 12.017, 14.281], [-2.958, 6.815, 14.295], [-14.656, 5.517, 14.278], [-9.468, 9.843, 14.273], [-5.572, 4.659, 14.28], [-12.059, 7.677, 14.292], [-11.864, 13.004, 11.11], [-2.768, 12.137, 11.11], [1.13, 6.94, 11.11], [-5.367, 9.972, 11.11], [-1.469, 4.774, 11.11], [-13.164, 3.474, 11.11], [-7.966, 7.806, 11.11], [-4.068, 2.608, 11.11], [-10.565, 5.64, 11.11], [0.5, 10.596, 10.527], [-5.998, 13.628, 10.527], [-2.099, 8.43, 10.527], [-8.597, 11.462, 10.527], [-4.698, 6.264, 10.527], [-0.8, 1.066, 10.527], [-11.196, 9.296, 10.527], [-7.297, 4.099, 10.527], [-13.795, 7.131, 10.527], [2.031, 8.554, 9.136], [-4.466, 11.586, 9.136], [-0.568, 6.388, 9.136], [-7.065, 9.42, 9.136], [-3.167, 4.223, 9.136], [-10.964, 14.618, 9.136], [-9.664, 7.255, 9.136], [-5.766, 2.057, 9.136], [-12.263, 5.089, 9.136], [-10.861, 11.666, 8.971], [-1.764, 10.799, 8.971], [-13.46, 9.5, 8.971], [-4.363, 8.633, 8.971], [-0.465, 3.435, 8.971], [-8.262, 13.831, 8.971], [-6.962, 6.468, 8.971], [-3.064, 1.27, 8.971], [-9.561, 4.302, 8.971], [2.365, 10.925, 7.556], [-8.031, 2.261, 7.556], [-0.234, 8.759, 7.556], [-6.732, 11.791, 7.556], [-2.833, 6.593, 7.556], [-14.528, 5.294, 7.556], [-9.33, 9.625, 7.556], [-5.432, 4.427, 7.556], [-11.93, 7.459, 7.556], [-12.554, 11.107, 7.0], [-3.457, 10.241, 7.0], [0.441, 5.043, 7.0], [-6.056, 8.075, 7.0], [-2.158, 2.877, 7.0], [-9.955, 13.273, 7.0], [-8.655, 5.909, 7.0], [-0.858, 12.406, 7.0], [-11.254, 3.743, 7.0]]}, "structure_after_dft": {"cell_A": [[3.898, 11.695, 0.0], [-15.594, 3.898, 0.0], [0.0, 0.0, 34.543]], "symbols": ["Bi", "Br", "Bi", "O", "O", "Br", "Bi", "Br", "Bi", "O", "O", "Br", "Bi", "Br", "Bi", "O", "O", "Br", "Bi", "Br", "Bi", "O", "O", "Br", "Bi", "Br", "Bi", "O", "O", "Br", "Bi", "Br", "Bi", "O", "O", "Br", "Bi", "Br", "Bi", "O", "O", "Br", "Bi", "Br", "Bi", "O", "O", "Br", "Bi", "Br", "Bi", "O", "O", "Br", "Bi", "Br", "Bi", "O", "O", "Br", "Bi", "Br", "Bi", "O", "O", "Br", "Bi", "Br", "Bi", "O", "O", "Br", "Bi", "Br", "Bi", "O", "O", "Br", "Te", "Te", "Te", "Te", "Te", "Te", "Te", "Te", "Te", "Te", "Te", "Te", "Te", "Te", "Te", "Te", "Te", "Te", "Mo", "Mo", "Mo", "Mo", "Mo", "Mo", "Mo", "Mo", "Mo", "Mo", "Mo", "Mo", "Mo", "Mo", "Mo", "Mo", "Mo", "Mo", "Te", "Te", "Te", "Te", "Te", "Te", "Te", "Te", "Te", "Te", "Te", "Te", "Te", "Te", "Te", "Te", "Te", "Te", "Te", "Te", "Te", "Te", "Te", "Te", "Te", "Te", "Te", "Te", "Te", "Te", "Te", "Te", "Te", "Te", "Te", "Te", "Mo", "Mo", "Mo", "Mo", "Mo", "Mo", "Mo", "Mo", "Mo", "Mo", "Mo", "Mo", "Mo", "Mo", "Mo", "Mo", "Mo", "Mo", "Te", "Te", "Te", "Te", "Te", "Te", "Te", "Te", "Te", "Te", "Te", "Te", "Te", "Te", "Te", "Te", "Te", "Te"], "positions_A": [[-15.047, 13.471, 25.897], [-13.096, 15.418, 27.483], [-13.104, 15.426, 23.389], [-15.048, 15.426, 24.646], [-13.1, 13.476, 24.635], [-15.092, 13.488, 21.843], [-15.049, 17.368, 25.902], [-13.095, 19.313, 27.487], [-13.102, 19.32, 23.392], [-15.048, 19.319, 24.651], [-13.1, 17.37, 24.637], [-15.067, 17.39, 21.789], [-15.048, 21.263, 25.908], [-13.086, 23.214, 27.496], [-13.107, 23.221, 23.407], [-15.048, 23.221, 24.668], [-13.098, 21.265, 24.652], [-15.037, 21.299, 21.858], [-11.156, 13.473, 25.887], [-9.21, 15.426, 27.479], [-9.201, 15.417, 23.381], [-11.151, 15.421, 24.628], [-9.205, 13.472, 24.633], [-11.159, 13.459, 21.779], [-11.148, 17.37, 25.885], [-9.206, 19.316, 27.481], [-9.204, 19.322, 23.379], [-11.147, 19.319, 24.633], [-9.203, 17.368, 24.627], [-11.154, 17.377, 21.781], [-11.151, 21.268, 25.894], [-9.202, 23.221, 27.481], [-9.202, 23.214, 23.386], [-11.149, 23.217, 24.648], [-9.202, 21.268, 24.631], [-11.154, 21.272, 21.782], [-7.256, 13.473, 25.898], [-5.315, 15.422, 27.493], [-5.302, 15.42, 23.396], [-7.259, 15.418, 24.637], [-5.307, 13.472, 24.656], [-7.244, 13.456, 21.785], [-7.26, 17.368, 25.89], [-5.316, 19.32, 27.488], [-5.302, 19.311, 23.398], [-7.257, 19.318, 24.637], [-5.305, 17.366, 24.647], [-7.229, 17.365, 21.796], [-7.254, 21.266, 25.89], [-5.311, 23.218, 27.485], [-5.304, 23.219, 23.393], [-7.256, 23.218, 24.636], [-5.308, 21.267, 24.645], [-7.256, 21.283, 21.787], [-3.356, 9.573, 25.919], [-1.398, 11.527, 27.498], [-1.412, 11.519, 23.406], [-3.358, 11.522, 24.666], [-1.411, 9.578, 24.661], [-3.358, 9.576, 21.796], [-3.356, 13.474, 25.912], [-1.403, 15.419, 27.499], [-1.409, 15.419, 23.411], [-3.358, 15.42, 24.655], [-1.408, 13.476, 24.659], [-3.368, 13.454, 21.836], [-3.357, 17.37, 25.91], [-1.412, 19.317, 27.501], [-1.404, 19.323, 23.416], [-3.359, 19.312, 24.659], [-1.407, 17.366, 24.664], [-3.348, 17.356, 21.793], [-3.36, 21.27, 25.906], [-1.412, 23.222, 27.498], [-1.401, 23.219, 23.411], [-3.359, 23.218, 24.654], [-1.403, 21.267, 24.668], [-3.334, 21.236, 21.862], [1.481, 9.267, 18.326], [-5.042, 12.298, 18.349], [-1.151, 7.115, 18.351], [-7.66, 10.165, 18.31], [-3.752, 4.928, 18.311], [0.146, -0.247, 18.327], [-10.224, 7.969, 18.342], [-6.327, 2.792, 18.334], [-12.846, 5.814, 18.343], [-10.901, 11.738, 17.78], [-1.8, 10.863, 17.804], [2.095, 5.664, 17.799], [-4.419, 8.695, 17.788], [-0.517, 3.501, 17.791], [-8.317, 13.899, 17.782], [-7.004, 6.544, 17.775], [-3.11, 1.337, 17.77], [-9.601, 4.364, 17.806], [3.203, 9.834, 16.354], [-3.298, 12.865, 16.387], [0.596, 7.662, 16.379], [-5.899, 10.703, 16.365], [-2.0, 5.506, 16.372], [-13.697, 4.208, 16.37], [-8.5, 8.534, 16.357], [-4.605, 3.327, 16.344], [-11.097, 6.365, 16.382], [0.483, 10.66, 16.221], [-6.017, 13.696, 16.234], [-2.122, 8.498, 16.233], [-8.619, 11.537, 16.199], [-4.72, 6.333, 16.208], [-0.822, 1.137, 16.211], [-11.213, 9.365, 16.229], [-7.317, 4.17, 16.222], [-13.816, 7.198, 16.228], [-12.706, 11.357, 14.82], [-3.601, 10.499, 14.828], [0.294, 5.299, 14.825], [-6.206, 8.339, 14.807], [-2.304, 3.141, 14.806], [-10.104, 13.541, 14.804], [-8.811, 6.162, 14.82], [-1.015, 12.652, 14.815], [-11.4, 4.0, 14.828], [2.211, 11.229, 14.243], [-8.177, 2.556, 14.264], [-0.382, 9.052, 14.26], [-6.871, 12.101, 14.248], [-2.976, 6.899, 14.252], [-14.672, 5.599, 14.25], [-9.487, 9.927, 14.242], [-5.589, 4.734, 14.24], [-12.075, 7.757, 14.262], [-11.864, 13.004, 11.179], [-2.768, 12.137, 11.179], [1.13, 6.94, 11.179], [-5.367, 9.972, 11.179], [-1.469, 4.774, 11.179], [-13.164, 3.474, 11.179], [-7.966, 7.806, 11.179], [-4.068, 2.608, 11.179], [-10.565, 5.64, 11.179], [0.5, 10.596, 10.592], [-5.998, 13.628, 10.592], [-2.099, 8.43, 10.592], [-8.597, 11.462, 10.592], [-4.698, 6.264, 10.592], [-0.8, 1.066, 10.592], [-11.196, 9.296, 10.592], [-7.297, 4.099, 10.592], [-13.795, 7.131, 10.592], [2.031, 8.554, 9.205], [-4.466, 11.586, 9.205], [-0.568, 6.388, 9.205], [-7.065, 9.42, 9.205], [-3.167, 4.223, 9.205], [-10.964, 14.618, 9.205], [-9.664, 7.255, 9.205], [-5.766, 2.057, 9.205], [-12.263, 5.089, 9.205], [-10.861, 11.666, 9.038], [-1.764, 10.799, 9.038], [-13.46, 9.5, 9.038], [-4.363, 8.633, 9.038], [-0.465, 3.435, 9.038], [-8.262, 13.831, 9.038], [-6.962, 6.468, 9.038], [-3.064, 1.27, 9.038], [-9.561, 4.302, 9.038], [2.365, 10.925, 7.64], [-8.031, 2.261, 7.64], [-0.234, 8.759, 7.64], [-6.732, 11.791, 7.64], [-2.833, 6.593, 7.64], [-14.528, 5.294, 7.64], [-9.33, 9.625, 7.64], [-5.432, 4.427, 7.64], [-11.93, 7.459, 7.64], [-12.554, 11.107, 7.067], [-3.457, 10.241, 7.067], [0.441, 5.043, 7.067], [-6.056, 8.075, 7.067], [-2.158, 2.877, 7.067], [-9.955, 13.273, 7.067], [-8.655, 5.909, 7.067], [-0.858, 12.406, 7.067], [-11.254, 3.743, 7.067]]}}], "notes_on_the_results": {"notes": ["in the slab's own method the sheet's conduction edge lies at −0.03 eV from the Fermi level, so with 0.1 eV of smearing electrons enter that band and hold the Fermi level there; the electron barrier uses HSE06's edge with its spin–orbit shift, which lies at −0.18 eV from that one", "a negative electron barrier means that there is none, and its size is overstated, by up to 0.18 eV, since in the slab's own method, which has no spin–orbit coupling, that band begins to fill so much later"]}, "run_times": ["starting structure from the learned potential PET-MAD (186 atoms): 55 s on 16 vCPUs (Intel Xeon).", "r²SCAN+rVV10 relaxation in our DFT code (186 atoms): 6,191 s on 60 vCPUs (Intel Xeon).", "r²SCAN+rVV10 single point in our DFT code (186 atoms): 838 s on 60 vCPUs (Intel Xeon).", "r²SCAN+rVV10 single points on the whole and its two parts in our DFT code (186 atoms): 1,925 s on 60 vCPUs (Intel Xeon).", "HSE06 run on the free sheet of BiOBr for its spin–orbit shifts, without the coupling, started from r²SCAN, in our DFT code (6 atoms): 557 s on 16 vCPUs (Intel Xeon).", "HSE06 run on the free sheet of BiOBr for its spin–orbit shifts, with the coupling, started from r²SCAN, in our DFT code (6 atoms): 3,389 s on 16 vCPUs (Intel Xeon)."]}